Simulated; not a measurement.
{"formula": "RbScPo2", "space_group": "R-3m", "property": "refractive index and optical absorption", "method": {"name": "r²SCAN+rVV10 by independent particles, moved to HSE06's gap, without excitons, local fields, phonons or spin–orbit coupling", "program": "dft", "known_error": "In our test on PbTe, whose gap spin–orbit coupling nearly closes, this method falsely made it a solar cell of 28% efficiency."}, "notes": ["If p, d or f levels of Po form a band edge, spin–orbit coupling mixes them, which can shrink the spread between polarisations.", "The onsets share the error of HSE06's gap. We have no test against measurement on compounds of Po or At, and in our tests on 56 of Tl, Pb or Bi, HSE06 without spin–orbit coupling missed the measured gap by 0.5 eV on average, and was usually too wide.", "The remaining notes are on the crystal's structure and ground state.", "Nearly all the compounds of Po from which the hull is built are copies of like elements' compounds, so a missing competing phase is likelier than usual.", "The ground state's two gaps alone don't show whether spin–orbit coupling has inverted the bands.", "Without spin–orbit coupling, the gap in r²SCAN+rVV10 of a compound of Pb, Bi or Po can be far wider than the real one, as it is in PbTe and Bi₂Te₃.", "With spin–orbit coupling a gap in r²SCAN+rVV10 is usually too narrow, unless the bands are inverted, so it needn't be nearer the real one than the gap without."], "caution": "Some of these results are doubtful; see the notes after them.", "values": {"refractive_index_at_long_wavelengths": 2.81, "electronic_permittivity": 7.88, "refractive_index_at_589_nm": 3.61, "refractive_index_at_589_nm_by_polarisation": {"across c": 3.9, "along c": 2.99}, "birefringence_at_long_wavelengths": 0.298, "birefringence_at_589_nm": 0.914, "abbe_number": null, "onset_of_direct_absorption_at_1_per_μm_eV": 1.9, "onset_above_band_gap_eV": 0.56, "onset_of_direct_absorption_at_10_per_μm_eV": 2.03, "direct_absorption_at_589_nm_per_μm": 13, "efficiency_of_an_ideal_solar_cell_0.5_μm_thick_by_direct_absorption_percent": 15.9}, "structure": {"cell": {"a": 4.409, "c": 25.734}, "sites": [["Rb", "3a", 0, 0, 0], ["Sc", "3b", 0, 0, 0.5], ["Po", "6c", 0, 0, 0.2313]], "relaxed_in": "r²SCAN+rVV10", "starting_structure": "a calculated one, made by putting other elements into a structure from the Materials Project or the Crystallography Open Database, with its cell estimated from like compounds, by learned potentials and a fit to DFT's volumes"}, "ground_state": {"method": "r²SCAN+rVV10", "program": "dft", "energy_above_hull_meV_per_atom": 0, "magnetic_order": "none"}, "notes_on_the_results": {"notes": ["Spin–orbit coupling takes much of HSE06's gap, so this spectrum, which lacks it, may be far from the real one.", "Every transition is moved up by 0.52 eV, which makes the least direct gap 1.89 eV, as in HSE06. The band gap in HSE06 is 1.33 eV, and without phonons nothing is absorbed between the two.", "The transition across r²SCAN+rVV10's least direct gap, at Γ, is allowed: its Kane energy 2|p|²/m is 1.79 eV, as a mean over polarisations (2.7 across c and 0.01 along c). Several states lie at each end, and the Kane energy is summed over those at one end.", "Some polarisation reaches 1 per μm at 1.89 eV, and at 2.42 eV all of them do, a spread of 0.53 eV. By axis, it is first reached at 1.89 eV across c and 2.42 eV along c.", "Up to 9 eV, the mean ε₂, smoothed by 0.1 eV, has peaks of 8.6 at 2.8 eV, 9.9 at 3.8 eV, 7.6 at 5.1 eV and 7.0 at 6.5 eV.", "Light of 589 nm lies above the direct gap, so the index there is the real part of a complex one, which we haven't tested and which can change fast with the wavelength. The mean index doesn't rise from 656 nm to 486, where it is 3.57 and 3.49, so it has no Abbe number.", "Sunlight (AM1.5G) offers 35.1 mA/cm² above the band gap of 1.33 eV, of which a film 500 nm thick on a mirror, with no reflection at its front, absorbs 16.9 by direct transitions. With only the radiative loss of a perfect absorber with that gap, a film's efficiency would be 15.9%. With so indirect a gap a real film also absorbs with a phonon's help, as silicon does, and could be far more efficient.", "Spin–orbit coupling, which is left out, narrows the least direct gap by 0.91 eV, and may move the onsets by as much. A solar cell's efficiency could be far from this one."]}, "run_times": {"this_property": ["HSE06 single point with band energies (4 atoms, 108 k-points, bands at 2 k-points): 49 s on 16 vCPUs (Intel Xeon).", "r²SCAN+rVV10 single point with independent-particle optics, 2 runs (4 atoms, 256 k-points): 39 s (1 k-point for the optics, 13 empty bands) and 11 min (31 empty bands, k·p interpolation between the k-points) on 4 vCPUs (Intel Xeon).", "Together these used 58 vCPU-minutes."]}}